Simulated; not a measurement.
{"formula": "AgSi2BO6", "space_group": "C2/c", "property": "orbital make-up of the electronic states", "method": {"name": "r²SCAN, with Löwdin's projections of the states", "program": "our DFT code", "known_error": "In our tests on 61 crystals, our DFT code and VASP agreed within 0.05 eV on a centre and 1 point on a share nine times in ten, but another choice of orbitals often changes a share by 10 to 60% of itself, and typically moves a centre by 0.1 eV, or by 0.3 for an early metal's d and 0.7 for a metal's p."}, "notes": ["Our DFT code projects the states on free atoms' orbitals, made orthogonal by Löwdin's method, and our own script averages over energy, so counts and shares are approximate.", "A shell's centre is the mean energy of the middle 80% of its filled states, over all its element's atoms, and its marks are the means around their 10% and 90% points. Its count includes its share of the bonds, so a formally empty shell has one too.", "What a shell has below the lowest energy that is counted, as in the 2s bands of N, O and F, is left out, so its count can be short.", "Energies are from the valence-band top, and states are counted down to −12 eV. A shell may have gaps between its marks, so its centre is a mean and needn't be a level. Weight in a distant band can pull a mark far out, and the centre too.", "The shares of the highest filled and the lowest empty state are means over any states that are degenerate with them. Those within 0.3 eV can differ, since a flatter band nearby can outweigh that state.", "The remaining notes are on the crystal's structure and ground state.", "r²SCAN puts Cu's and Ag's filled d levels too high, so such a compound's gap is typically 0.8 to 1.5 eV too narrow, and can close."], "caution": "Some of these results are doubtful; see the notes after them.", "values": {"filled_shells": {"Ag 4d": {"electrons_per_atom": 9.9, "centre_eV": -1.63, "lower_mark_eV": -3.5, "upper_mark_eV": -0.5}, "Si 3p": {"electrons_per_atom": 0.9, "centre_eV": -6.46, "lower_mark_eV": -8.9, "upper_mark_eV": -3.4}, "B 2p": {"electrons_per_atom": 1.0, "centre_eV": -7.18, "lower_mark_eV": -9.1, "upper_mark_eV": -4.9}, "O 2p": {"electrons_per_atom": 5.1, "centre_eV": -4.59, "lower_mark_eV": -8.8, "upper_mark_eV": -2.0}}, "shares_within_0.3_eV_of_the_valence_band_top_percent": {"Ag 4d": 61, "O 2p": 32, "Si 3p": 1, "the rest": 7}, "shares_within_0.3_eV_of_the_conduction_band_bottom_percent": {"O 2p": 8, "Ag 4d": 4, "Si 3p": 1, "the rest": 86}, "shares_of_the_highest_filled_state_percent": {"Ag 4d": 57, "O 2p": 37, "the rest": 6}, "shares_of_the_lowest_empty_state_percent": {"O 2p": 7, "Ag 4d": 4, "the rest": 89}}, "structure": {"cell": {"a": 9.721, "b": 10.216, "c": 5.421, "beta": 119.3}, "sites": [["Ag", "4e", 0, 0.1242, 0.25], ["Si", "8f", 0.204, 0.4157, 0.1004], ["B", "4e", 0, 0.7824, 0.25], ["O", "8f", 0.0841, 0.2939, 0.0065], ["O", "8f", 0.1122, 0.1304, 0.7161], ["O", "8f", 0.1766, 0.4944, 0.8195]], "relaxed_in": "r²SCAN", "starting_structure": "a calculated one from the Alexandria database"}, "ground_state": {"method": "r²SCAN", "program": "our DFT code", "energy_above_hull_meV_per_atom": 37, "magnetic_order": "none"}, "notes_on_the_results": {"notes": ["The rest of the states lies in shells that aren't named, such as most elements' outer s, or in no orbital, as between the atoms. At the conduction-band bottom it is so large that the named shells are a poor description. Most metals' empty p shells aren't projected on, so their neighbours' counts and shares take in part of that weight."]}, "run_times": {"this_property": ["Our DFT code, r²SCAN single point with density of states (20 atoms, 96 k-points, 972-point k-mesh for the density of states): 32 s on 16 vCPUs (AMD EPYC)."]}}